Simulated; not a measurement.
{"formula": "La2IrZn7", "space_group": "P-4m2", "property": "electric field gradients and quadrupole couplings", "method": {"name": "r²SCAN", "program": "dft", "known_error": "These runs use's own PAW data, which differ from the ground state's."}, "notes": ["The gradients are for atoms at rest. Vzz is the tensor's principal value of largest size. A coupling is the size of eQVzz/h, for the isotope's tabulated quadrupole moment Q (Stone, IAEA, INDC(NDS)-0833, 2021). A site's number counts its element's sites in the structure's order.", "Spin–orbit coupling is left out, which can move the gradients at and beside Ir. In our tests it moved some heavy elements' by next to nothing, and Bi's in Bi₂Se₃ by over half.", "At La, Zn2, Zn3, Zn4 and Zn5, a coarser mesh of k-points may change the gradient by up to a quarter, or by 0.04 × 10²¹ V/m² where it is small."], "caution": "Some of these results are doubtful; see the notes after them.", "structure": {"cell": {"a": 4.306, "c": 10.289}, "sites": [["La", "2g", 0, 0.5, 0.2402], ["Ir", "1a", 0, 0, 0], ["Zn", "1b", 0.5, 0.5, 0], ["Zn", "1c", 0.5, 0.5, 0.5], ["Zn", "1d", 0, 0, 0.5], ["Zn", "2g", 0, 0.5, 0.6288], ["Zn", "2g", 0, 0.5, 0.8723]], "relaxed_in": "r²SCAN", "starting_structure": "a calculated one from the Alexandria database"}, "values": {"sites": {"La": {"Vzz_1e21_V_per_m2": -1.27, "asymmetry": 0.12, "isotope": "139La", "quadrupole_coupling_size_MHz": 6.33, "highest_NQR_line_MHz": 1.35}, "Ir": {"Vzz_1e21_V_per_m2": 3.48, "asymmetry": 0.0, "Vzz_axis": "along c", "isotope": "191Ir", "quadrupole_coupling_size_MHz": 68.7, "highest_NQR_line_MHz": 34.4}, "Zn1": {"Vzz_1e21_V_per_m2": null}, "Zn2": {"Vzz_1e21_V_per_m2": -1.56, "asymmetry": 0.0, "isotope": "67Zn", "quadrupole_coupling_size_MHz": 4.61, "highest_NQR_line_MHz": 1.38}, "Zn3": {"Vzz_1e21_V_per_m2": -1.96, "asymmetry": 0.0, "isotope": "67Zn", "quadrupole_coupling_size_MHz": 5.78, "highest_NQR_line_MHz": 1.74}, "Zn4": {"Vzz_1e21_V_per_m2": -0.32, "asymmetry": 0.13, "isotope": "67Zn", "quadrupole_coupling_size_MHz": 0.955, "highest_NQR_line_MHz": 0.285}, "Zn5": {"Vzz_1e21_V_per_m2": 2.56, "asymmetry": 0.5, "isotope": "67Zn", "quadrupole_coupling_size_MHz": 7.55, "highest_NQR_line_MHz": 2.17}}}, "ground_state": {"method": "r²SCAN", "program": "dft", "energy_above_hull_meV_per_atom": 60, "magnetic_order": "none"}, "notes_on_the_results": {"notes": ["In 10²¹ V/m², Vzz comes out as +0.17 (asymmetry 0.00) at Zn1. That isn't given as a value, since it changes much with the k-points.", "At Ir, a coarser mesh of k-points changes the gradient by 12%.", "By Löwdin's projections in the DFT code, Ir's d orbitals hold 8.44 electrons, and dxy + dx²−y² − (dxz + dyz)/2 − dz² is −0.07, with z along the axis of Vzz. These counts move charge from anions to cations, so they compare only between sites with like neighbours, and to about 0.03 electron. A positive imbalance makes Vzz more positive, but uneven p orbitals, which aren't counted, often outweigh it.", "The gradient at Ir is less sure than the known error says."]}, "run_times": {"this_property": ["r²SCAN single point with electric field gradients (10 atoms, 2,048 k-points): 78 s on 4 vCPUs (Intel Xeon).", "r²SCAN single point with electric field gradients on a coarser k-mesh as a check (10 atoms, 968 k-points): 94 s on 4 vCPUs (Intel Xeon).", "r²SCAN single point (10 atoms, 486 k-points): 59 s on 4 vCPUs (Intel Xeon).", "Together these used 15 vCPU-minutes."]}}